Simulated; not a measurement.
{"formula": "Pd2ZrGa", "space_group": "Fm-3m", "property": "relaxed structure and ground state", "method": {"name": "vdW-DF3-opt2", "program": "VASP 6.6.1", "in_general": "The crystal is relaxed with density functional theory in VASP, a plane-wave PAW code, using vdW-DF3-opt2, a nonlocal van der Waals functional, with spin. DFT starts from a learned potential's guess (PET-MAD or PET-OMat) where that lies near the starting structure, and from the starting structure too where the guess goes far. A few collinear magnetic orders are tried wherever a moment survives, and the relaxation keeps the starting symmetry unless such an order lowers it. All this is at 0 K, for perfectly ordered crystals, without zero-point energy, spin–orbit coupling or a Hubbard U. VASP gives the energies, forces and stresses, and our own optimiser moves the atoms and the cell, with the stress corrected for the finite cutoff."}, "values": {"volume_Å3_per_atom": 16.49, "density_g_per_cm3": 9.41, "formation_energy_eV_per_atom": -0.734, "band_gap_eV": 0.0, "magnetic_order": "none"}, "structure": {"cell": {"a": 6.414}, "sites": [["Pd", "8c", 0.25, 0.25, 0.25], ["Zr", "4a", 0, 0, 0], ["Ga", "4b", 0.5, 0.5, 0.5]], "relaxed_in": "vdW-DF3-opt2", "starting_structure": "a calculated one from the Materials Cloud three-dimensional crystals database, as copied in the data set Massive Atomic Diversity", "before_relaxation": {"space_group": "Fm-3m", "cell": {"a": 6.366}, "sites": [["Pd", "8c", 0.25, 0.25, 0.25], ["Zr", "4a", 0, 0, 0], ["Ga", "4b", 0.5, 0.5, 0.5]]}}, "notes_on_the_results": {"notes": ["Relaxed Pd₂ZrGa: space group Fm-3m, 4 atoms in the primitive cell, 16.49 Å³ per atom, 9.41 g/cm³", "Neighbours: Pd has 4 Ga at 2.78 Å, 4 Zr at 2.78 Å and 6 Pd at 3.21 Å. Zr has 8 Pd at 2.78 Å and 6 Ga at 3.21 Å. Ga has 8 Pd at 2.78 Å and 6 Zr at 3.21 Å.", "Formation energy: −0.734 eV per atom, from fcc Pd (space group Fm-3m, ferromagnetic in vdW-DF3-opt2, unlike the real metal), hcp Zr (space group P6_3/mmc) and α-Ga (space group Cmce).", "Magnetism: no moments. No lower state came from starting with parallel spins.", "Band gap (vdW-DF3-opt2): none, so it is a metal. The density of states at the Fermi level, averaged over about 0.1 eV, is 0.69 per eV per atom."]}, "run_times": {"this_calculation": ["VASP, vdW-DF3-opt2 single point, 3 runs (4 atoms, light settings): from 22 s (4×4×4 k-mesh, spin-polarised) to 50 s (7×7×7 k-mesh, spin-polarised) on 16 vCPUs (AMD EPYC), summing to 97 s.", "The learned potential PET-OMat, finite-difference Hessian to precondition DFT's relaxation, 2 runs (4 atoms): 10 to 18 s each on 4 vCPUs (Intel Xeon).", "VASP, vdW-DF3-opt2 relaxation, 2 runs (4 atoms, 3 steps): 59 s (7×7×7 k-mesh) and 2.4 min (12×12×12 k-mesh) on 16 vCPUs.", "VASP, vdW-DF3-opt2 single point with band energies (4 atoms, 9×9×9 k-mesh, bands at 72 k-points): 44 s on 16 vCPUs (AMD EPYC).", "Together these used 93 vCPU-minutes."]}}